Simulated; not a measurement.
{"formula": "Mg3IrGa", "space_group": "Pmmn", "property": "plasma frequency and Fermi velocity", "method": {"name": "r²SCAN", "program": "The DFT code and BoltzTraP2 26.3.1", "known_error": "In our tests on 28 metals, its plasma frequencies missed the measured ones by 13% in the median and were mostly too high, most of all in the magnets Fe and FeSn, at 1.7 and 2.6 times the measured."}, "notes": ["BoltzTraP2 interpolated the bands from 1254 irreducible k-points. The sums over the Fermi surface are at 300 K, without spin–orbit coupling. The plasma frequency is Drude's, unscreened. All electrons are taken to have one mean free path λ, which isn't calculated. Correlations that make electrons heavier are left out."], "values": {"plasma_frequency_eV": 5.27, "rms_fermi_velocity_1e5_m_per_s": 6.68, "resistivity_times_mean_free_path_1e-16_ohm_m2": 12.6, "lowest_plasma_frequency_eV": 4.43, "highest_plasma_frequency_eV": 5.98, "resistivity_times_mean_free_path_along_best_axis_1e-16_ohm_m2": 9.59, "resistivity_times_mean_free_path_along_worst_axis_1e-16_ohm_m2": 18.2}, "structure": {"origin_choice": 2, "cell": {"a": 4.48, "b": 7.923, "c": 5.209}, "sites": [["Mg", "2a", 0.25, 0.25, 0.2372], ["Mg", "4e", 0.25, 0.0592, 0.7047], ["Ir", "2b", 0.25, 0.75, 0.5083], ["Ga", "2b", 0.25, 0.75, 0.0335]], "relaxed_in": "r²SCAN", "starting_structure": "a calculated one from the Alexandria database"}, "ground_state": {"method": "r²SCAN", "program": "dft", "energy_above_hull_meV_per_atom": 85, "magnetic_order": "none"}, "notes_on_the_results": {"notes": ["The plasma frequency is 5.98 eV along a, 5.28 along c and 4.43 along b, with a root mean square of 5.27. On their own k-mesh, these sums have 0.44 states per eV and atom at the Fermi level.", "The resistivity times λ is 9.59 × 10⁻¹⁶ Ω m² along a, 12.6 along c and 18.2 along b, with a harmonic mean of 12.6."]}, "run_times": {"this_property": ["r²SCAN single point with band energies, 7 runs (10 atoms, 240 k-points): from 9 s (bands at 195 k-points) to 26 s (bands at 1,254 k-points) on 16 vCPUs (AMD EPYC), summing to 1.7 min.", "BoltzTraP2, band interpolation and Boltzmann transport, 4 runs (10 atoms): from 7 s (7 bands, 84 irreducible k-points) to 14 s (7 bands, 1,254 irreducible k-points) on 4 vCPUs (AMD EPYC), summing to 37 s.", "Together these used 29 vCPU-minutes."]}}